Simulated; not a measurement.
{"formula": "Y3Mg3CuZnGa", "space_group": "P-6", "property": "orbital make-up of the electronic states", "method": {"name": "r²SCAN, with Löwdin's projections of the states", "program": "our DFT code", "known_error": "In our tests on 61 crystals, our DFT code and VASP agreed within 0.05 eV on a centre and 1 point on a share nine times in ten, but another choice of orbitals often changes a share by 10 to 60% of itself, and typically moves a centre by 0.1 eV, or by 0.3 for an early metal's d and 0.7 for a metal's p."}, "notes": ["Our DFT code projects the states on free atoms' orbitals, made orthogonal by Löwdin's method, and our own script averages over energy, so counts and shares are approximate.", "A shell's centre is the mean energy of the middle 80% of its filled states, over all its element's atoms, and its marks are the means around their 10% and 90% points. Its count includes its share of the bonds, so a formally empty shell has one too.", "In our tests against measurement (in arXiv:1505.05245 and arXiv:2007.11150), r²SCAN put the d states of Zn and Cd 1.6 to 3.2 eV too high.", "Energies are from the Fermi level, and states are counted down to −12 eV, or −17 for Y 4d, Zn 3d, Ga 4s and Ga 4p. A shell may have gaps between its marks, so its centre is a mean and needn't be a level. Weight in a distant band can pull a mark far out, and the centre too.", "Densities of states are of both spins, and are converged to about 5%, except beside narrow peaks and in dips. Those at the Fermi level are averaged over about 0.1 eV, so beside a steep edge they take in its tail.", "The rest of the states lies in shells that aren't named, such as most elements' outer s, or in no orbital, as between the atoms. Most metals' empty p shells aren't projected on, so their neighbours' counts and shares take in part of that weight.", "The d shell of Y is wide enough to take in part of the neighbours' states, so its weight in the filled states and at the Fermi level can be too high."], "values": {"filled_shells": {"Y 4d": {"electrons_per_atom": 2.4, "centre_eV": -1.37, "lower_mark_eV": -4.4, "upper_mark_eV": -0.2}, "Cu 3d": {"electrons_per_atom": 9.8, "centre_eV": -3.03, "lower_mark_eV": -3.3, "upper_mark_eV": -2.6}, "Zn 3d": {"electrons_per_atom": 9.9, "centre_eV": -7.04, "lower_mark_eV": -7.1, "upper_mark_eV": -7.0}, "Ga 4s": {"electrons_per_atom": 1.3, "centre_eV": -6.11, "lower_mark_eV": -7.1, "upper_mark_eV": -3.3}, "Ga 4p": {"electrons_per_atom": 3.1, "centre_eV": -1.5, "lower_mark_eV": -3.6, "upper_mark_eV": -0.3}}, "states_at_the_fermi_level_per_eV_per_atom": 0.67, "mean_states_per_eV_per_atom_in_ranges_from_the_fermi_level": {"−1.5 to 0 eV": 0.68, "−0.3 to 0 eV": 0.89, "0 to 0.3 eV": 0.52, "0 to 1.5 eV": 0.51}, "shares_at_the_fermi_level_percent": {"Y 4d": 62, "Ga 4p": 6, "Cu 3d": 1, "the rest": 30}, "states_at_the_fermi_level_per_eV_per_atom_of_its_element": {"Y 4d": 1.25, "Cu 3d": 0.057, "Zn 3d": 0.012, "Ga 4s": 0.025, "Ga 4p": 0.38}}, "structure": {"cell": {"a": 7.307, "c": 4.313}, "sites": [["Y", "3j", 0.4145, 0.0047, 0], ["Mg", "3k", 0.0011, 0.7605, 0.5], ["Cu", "1a", 0, 0, 0], ["Zn", "1d", "1/3", "2/3", 0.5], ["Ga", "1f", "2/3", "1/3", 0.5]], "relaxed_in": "r²SCAN", "starting_structure": "a calculated one from the Open Quantum Materials Database"}, "ground_state": {"method": "r²SCAN", "program": "our DFT code", "energy_above_hull_meV_per_atom": 4, "magnetic_order": "none"}, "notes_on_the_results": {"notes": ["Within 1.5 eV of the Fermi level the density of states, per eV and atom and averaged over about 0.1 eV, is highest (1.12) at −0.35 eV. It stays above half of that from −0.72 to +0.08 eV. Within 1.5 eV of the Fermi level it is lowest (0.32) at +0.65 eV."]}, "run_times": {"this_property": ["Our DFT code, r²SCAN single point with density of states (9 atoms, 288 k-points, 1,815-point k-mesh for the density of states): 26 s on 16 vCPUs (AMD EPYC)."]}}